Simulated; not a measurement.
{"formula": "Pb2(HF2)F3", "space_group": "Cmcm", "property": "effective masses", "method": {"name": "r²SCAN+rVV10 without spin–orbit coupling or phonons, as the bare bands' conductivity masses, averaged over each edge's carriers at 300 K", "program": "The DFT code and BoltzTraP2 26.3.1", "known_error": "Without spin–orbit coupling, masses in compounds of Tl, Pb, Bi, Po or At can be far off, and in our tests on two lead chalcogenides were about four times the measured ones or more."}, "notes": ["The layers lie in the ac plane.", "A carrier's mass is the harmonic mean over directions.", "The distance to the next band is the least at one k-point, among the states within 0.1 eV of the edge.", "Spin–orbit coupling on its heavy atoms can change the masses markedly.", "Coordinates of k are in the reciprocal axes of the conventional cell.", "The remaining notes are on the crystal's structure and ground state.", "Without spin–orbit coupling, the gap in r²SCAN+rVV10 of a halide of Tl or Pb is typically about 10% too narrow.", "With spin–orbit coupling a gap in r²SCAN+rVV10 is usually too narrow, so it needn't be nearer the real one than the gap without."], "caution": "Some of these results are doubtful; see the notes after them.", "structure": {"cell": {"a": 4.581, "b": 15.199, "c": 9.929}, "sites": [["Pb", "8f", 0, 0.1462, 0.0282], ["H", "4c", 0, 0.9973, 0.25], ["F", "4c", 0, 0.1809, 0.25], ["F", "8f", 0, 0.0025, 0.6362], ["F", "8f", 0, 0.3041, 0.5262]], "relaxed_in": "r²SCAN+rVV10", "starting_structure": "a calculated one from the Alexandria database"}, "values": {"electron_mass_mₑ": 0.83, "electron_masses_by_direction_mₑ": {"along c": 0.43, "along b": 1.2, "along a": 2.2}, "electron_mass_within_layers_mₑ": 0.72, "electron_density_of_states_mass_mₑ": 1.0, "effective_density_of_conduction_states_at_300_K_per_cm3": 2.6e+19, "conduction_bottom_at": "Γ", "distance_to_the_next_conduction_band_eV": 0.79, "hole_mass_mₑ": 1.8, "hole_masses_by_direction_mₑ": {"along a": 1.3, "along c": 1.7, "along b": 4.3}, "hole_mass_within_layers_mₑ": 1.4, "hole_density_of_states_mass_mₑ": 3.1, "effective_density_of_valence_states_at_300_K_per_cm3": 1.4e+20, "valence_top_at": "near k = (0.44, 0, 0)", "distance_to_the_next_valence_band_eV": 0.22}, "ground_state": {"method": "r²SCAN+rVV10", "program": "dft", "energy_above_hull_meV_per_atom": 134, "magnetic_order": "none"}, "notes_on_the_results": {"notes": ["With spin–orbit coupling the conduction bottom is at a point near k = (0.42, 0, 0), so the electrons' masses may differ from these."]}, "run_times": {"this_property": ["r²SCAN+rVV10 single point with band energies, 6 runs (16 atoms, 45 k-points): from 6 s (bands at 34 k-points) to 21 s (bands at 253 k-points) on 16 vCPUs (Intel Xeon), summing to 87 s.", "BoltzTraP2, band interpolation and Boltzmann transport (16 atoms, 5 bands, 520 irreducible k-points): 8 s on 4 vCPUs (AMD EPYC).", "Together these used 24 vCPU-minutes."]}}